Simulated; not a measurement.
{"formula": "Y3CoAg2", "space_group": "Cmmm", "property": "relaxed structure and formation energy", "method": {"name": "r²SCAN", "program": "dft", "known_error": "On magnetic metals in our tests, it missed measured formation enthalpies by 0.08 eV per atom and volumes by 2% on average. Its competing phases and elements may have used any of our builds. Put on one zero, their energies agreed within 0.13 meV per atom in nine of ten, but about one magnetic run in fifty ended in another state."}, "notes": ["A learned potential took the relaxation's first steps, and DFT finished it. No distortion of lower symmetry was looked for, except any that an order of spins or orbitals brings, so the crystal may be unstable against one.", "The hull is built from a list of measured and predicted phases of these elements, in the same method. Most of those were relaxed by a learned potential and then loosely by DFT, which in a few left the potential's cell as it was.", "In our tests the cohesive energies of 22 transition metals missed by 0.4 eV per atom on average, and a compound carries its elements' errors in proportion.", "The states at the Fermi level are averaged over about 0.1 eV.", "A label such as Y1 counts that element's sites, in the structure's order.", "The formation energy is relative to hcp Y (ferromagnetic in r²SCAN, unlike the real metal; the moments lower that metal by about 40 meV per Y atom), ferromagnetic fcc Co (lower in r²SCAN than its usual form) and fcc Ag.", "Our list of phases has no other structure of this formula, so none was compared.", "r²SCAN puts the magnetic metals Cr, Fe and Co too low in energy beside many of their compounds, so one that has been made can seem unstable, most of all where that element is among its competing phases. In our tests, the formation energies of CoSb, Co₂P, Zr₂Co, HfCo₂, FeGe, FeSi and Cr₃Si lay about 0.1 to 0.2 eV per atom above measured ones, but those of Pt's alloys with Cr or Fe (CrPt₃, FePt, FePt₃ and Fe₃Pt) lay about as far below.", "r²SCAN can give a metal moments that are too large, or that the real one lacks, and can choose the wrong order."], "values": {"formation_energy_eV_per_atom": -0.24, "energy_above_hull_meV_per_atom": 14, "cohesive_energy_eV_per_atom": 4.04, "band_gap_eV": 0.0, "states_at_fermi_level_per_eV_per_atom": 0.61, "unenhanced_sommerfeld_coefficient_mJ_per_K2_per_mol_of_atoms": 1.45, "density_g_per_cm3": 6.67, "volume_Å3_per_atom": 22.48, "magnetic_order": "antiferromagnetic", "kind_of_order_is_decided_in_this_method": true, "net_moment_μB_per_formula_unit": 0.0, "dimensions_of_bonding": 3, "is_polar": false, "nearest_neighbours_Å": {"Y–Co": 2.96, "Y–Ag": 3.04}, "neighbours": {"Y1": "2 Co at 3.03 Å, 6 Ag (2 at 3.04, 2 at 3.10 and 2 at 3.13 Å) and 5 Y (1 at 3.43 and 4 at 3.59 Å)", "Y2": "3 Co (1 at 2.96 and 2 at 3.02 Å), 5 Ag at 3.08 to 3.20 Å and 5 Y (1 at 3.36, 2 at 3.44 and 2 at 3.59 Å)", "Co": "8 Y (2 at 2.96, 4 at 3.02 and 2 at 3.03 Å), 4 Ag (2 at 3.54 and 2 at 3.59 Å) and 2 Co at 3.55 Å", "Ag1": "8 Y (4 at 3.04 and 4 at 3.08 Å), 4 Co at 3.54 Å and 2 Ag at 3.59 Å", "Ag2": "8 Y (4 at 3.13 and 4 at 3.20 Å) and 6 Ag (4 at 3.52 and 2 at 3.59 Å)", "Ag3": "8 Y (2 at 3.10, 2 at 3.11 and 4 at 3.15 Å), 4 Ag (2 at 3.52 and 2 at 3.59 Å) and 2 Co at 3.59 Å"}, "lowest_mixture_of_other_formulas": [{"formula": "YAg", "space_group": "Pm-3m", "share_of_atoms": 0.667, "formation_energy_eV_per_atom": -0.323, "structure_is_from": "the Materials Project"}, {"formula": "YCo", "space_group": "R-3m", "share_of_atoms": 0.333, "formation_energy_eV_per_atom": -0.116, "structure_is_from": "the Materials Project"}], "energy_above_that_mixture_meV_per_atom": 14}, "structure": {"cell": {"a": 5.009, "b": 15.012, "c": 7.174}, "sites": [["Y", "4k", 0, 0, 0.2391], ["Y", "8n", 0, 0.3284, 0.2344], ["Co", "4i", 0, 0.1662, 0], ["Ag", "2b", 0.5, 0, 0], ["Ag", "2c", 0.5, 0, 0.5], ["Ag", "4j", 0, 0.1643, 0.5]], "relaxed_in": "r²SCAN", "before_relaxation": {"source": "a guess, made by putting other elements into a known structure and scaling its cell", "space_group": "Cmmm", "cell": {"a": 4.921, "b": 14.693, "c": 7.249}, "sites": [["Y", "4k", 0, 0, 0.2355], ["Y", "8n", 0, 0.3281, 0.2303], ["Co", "4i", 0, 0.1647, 0], ["Ag", "2b", 0.5, 0, 0], ["Ag", "2c", 0.5, 0, 0.5], ["Ag", "4j", 0, 0.1662, 0.5]]}}, "run_times": {"relaxation_and_ground_state": ["The learned potential PET-OMat, first guess at the structure, which DFT may not use (12 atoms): 12 s on 4 vCPUs (AMD EPYC).", "r²SCAN single point, 4 runs (12 atoms): from 16 s (144 k-points, light settings) to 47 s (144 k-points, spin-polarised, light settings) on 4 vCPUs (AMD EPYC), summing to 2.0 min.", "r²SCAN single point, 14 runs (spin-polarised): from 10 s (12 atoms, 160 k-points, light settings) to 61 s (24 atoms, 160 k-points) on 16 vCPUs (AMD EPYC), summing to 6.5 min.", "r²SCAN relaxation, 2 runs (spin-polarised): 31 s (12 atoms, 144 k-points, 5 steps) and 88 s (24 atoms, 160 k-points, 4 steps) on 16 vCPUs (AMD EPYC).", "r²SCAN single point with band energies (24 atoms, 160 k-points, bands at 100 k-points, spin-polarised): 2.1 min on 16 vCPUs (AMD EPYC).", "Together these used 3.0 vCPU-hours."]}}